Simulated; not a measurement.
{"formula": "BaCa2Au4", "space_group": "Immm", "property": "plasma frequency and Fermi velocity", "method": {"name": "r²SCAN", "program": "The DFT code and BoltzTraP2 26.3.1", "known_error": "In our tests on 28 metals, its plasma frequencies missed the measured ones by 13% in the median and were mostly too high, most of all in the magnets Fe and FeSn, at 1.7 and 2.6 times the measured."}, "notes": ["BoltzTraP2 interpolated the bands from 1296 irreducible k-points. The sums over the Fermi surface are at 300 K, without spin–orbit coupling. The plasma frequency is Drude's, unscreened. All electrons are taken to have one mean free path λ, which isn't calculated. Correlations that make electrons heavier are left out."], "structure": {"cell": {"a": 4.099, "b": 4.575, "c": 19.869}, "sites": [["Ba", "2a", 0, 0, 0], ["Ca", "4j", 0.5, 0, 0.3118], ["Au", "4i", 0, 0, 0.4274], ["Au", "4j", 0.5, 0, 0.1591]], "relaxed_in": "r²SCAN", "starting_structure": "a calculated one from the Alexandria database"}, "values": {"plasma_frequency_eV": 3.68, "rms_fermi_velocity_1e5_m_per_s": 6.05, "resistivity_times_mean_free_path_1e-16_ohm_m2": 24.2, "lowest_plasma_frequency_eV": 3.2, "highest_plasma_frequency_eV": 4.0, "resistivity_times_mean_free_path_along_best_axis_1e-16_ohm_m2": 20.8, "resistivity_times_mean_free_path_along_worst_axis_1e-16_ohm_m2": 29.7}, "ground_state": {"method": "r²SCAN", "program": "dft", "energy_above_hull_meV_per_atom": 2, "magnetic_order": "none"}, "notes_on_the_results": {"notes": ["The plasma frequency is 4.00 eV along b, 3.79 along a and 3.20 along c, with a root mean square of 3.68. On their own k-mesh, these sums have 0.38 states per eV and atom at the Fermi level.", "The resistivity times λ is 20.8 × 10⁻¹⁶ Ω m² along b, 23.7 along a and 29.7 along c, with a harmonic mean of 24.2."]}, "run_times": {"this_property": ["r²SCAN single point with band energies (7 atoms, 240 k-points, bands at 76 k-points): 24 s on 4 vCPUs (AMD EPYC).", "r²SCAN single point with band energies, 6 runs (7 atoms, 240 k-points): from 12 s (bands at 214 k-points) to 27 s (bands at 1,296 k-points) on 16 vCPUs (AMD EPYC), summing to 1.8 min.", "BoltzTraP2, band interpolation and Boltzmann transport, 4 runs (7 atoms, 5 bands): from 7 s (507 irreducible k-points) to 17 s (1,296 irreducible k-points) on 4 vCPUs (AMD EPYC), summing to 40 s.", "Together these used 33 vCPU-minutes."]}}